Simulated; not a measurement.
{"formula": "BiFeO3", "space_group": "C2/c", "property": "lattice thermal conductivity", "of": {"temperature_K": 600}, "method": {"name": "the phonons' Boltzmann equation with three-phonon, four-phonon and isotope scattering but none by spins, and wave-like tunnelling between branches, on forces from r²SCAN+U", "program": "The DFT code, phono3py 4.13 and FourPhonon 1.3, with our own scripts for the force constants", "known_error": "In our tests near 300 K, some in PBEsol, crystals that were too anharmonic for this method or had imaginary modes came out at 0.3 to 4 times the measured value."}, "notes": ["The crystal is taken as perfectly ordered, and any mixing of its elements on one kind of site, as in a solid solution, would usually lower the conductivity, and greatly if their masses differ widely.", "The forces are those of the ferrimagnetic state that was calculated, at 0 K. Heat that the spins carry is left out, and so is their scattering of phonons. That scattering would lower the lattice's part, above all where the spins are disordered. In our test at 300 K, MnF₂, MnO and MnTe, and NiO and Fe₂O₃ with a U, came out at 0.7 to 1.4 times their measured conductivities, but Cr₂O₃ at 3.4 times.", "An element's sites are numbered in the order in which the structure lists them.", "Wavevectors q are in the reciprocal axes of the conventional cell.", "The vibrations are calculated without spin–orbit coupling, which can shift them with such heavy atoms.", "The remaining notes are on the crystal's structure and ground state.", "In our tests on oxides, the gap in r²SCAN with a U missed measured ones by 0.5 eV on average, and was about as often too wide as too narrow.", "With spin–orbit coupling a gap in r²SCAN+U is usually too narrow, so it needn't be nearer the real one than the gap without.", "r²SCAN+U can choose the wrong magnetic order, or give one to a crystal that really has none."], "caution": "Some of these results are doubtful; see the notes after them.", "structure": {"cell": {"a": 9.579, "b": 5.626, "c": 9.733, "beta": 108.57}, "sites": [["Bi", "8f", 0.1338, 0.1976, 0.6324], ["Fe", "4c", 0.25, 0.25, 0], ["Fe", "4e", 0, 0.2482, 0.25], ["O", "8f", 0.0857, 0.1904, 0.0866], ["O", "8f", 0.1457, 0.0303, 0.8408], ["O", "8f", 0.154, 0.4668, 0.3671]], "relaxed_in": "r²SCAN+U (U = 2.5 eV on Fe)", "starting_structure": "a calculated one from the Alexandria database"}, "values": {"conductivity_W_per_m_K": null}, "ground_state": {"method": "r²SCAN+U", "program": "dft", "energy_above_hull_meV_per_atom": 14, "magnetic_order": "ferrimagnetic"}, "notes_on_the_results": {"notes": ["The conductivity isn't settled, since at 600 K the calculated widths of its phonons are on average 11.3% of their frequencies, and we trust this perturbation theory only up to 8%. The fitted force constants give no imaginary phonon.", "The solution itself came to 1.29 W/(m K), as a mean over directions. That and the figures below may be far off, and count as no values. In our tests, crystals that were too anharmonic mostly came out at 0.4 to 0.9 times their measured conductivities, but CuI at 4 times. The force constants were fitted to the forces in 70 randomly displaced supercells, with Born charges found by perturbation theory with PBEsol+U, on the crystal as relaxed in that, with a U of 3.5 eV on Fe.", "By direction, the solution came to 1.29 W/(m K) along a, 1.22 along b and 1.29 along c, and its principal values are 1.21, 1.22 and 1.44. The lowest lies 35° from a.", "The heat capacity is 3.16 MJ/(m³ K). In displacements as large as classical thermal motion's, the cubic forces are 21% of the harmonic ones. The strongest bonds set that figure, which says little of a loosely held atom. Over all the modes, most of which carry little heat, the phonons' widths are on average 11.3% of their frequencies. Four-phonon collisions make 28% of the scattering of those that carry the heat.", "Half of the heat is carried by phonons below 59 cm⁻¹, and nine tenths below 352, in a spectrum that reaches 642. Half is carried by free paths of over 1.3 nm, in modes that hold 2.1% of the heat capacity. Half is carried by phonons that are faster than 1.8 km/s, and half by those that live longer than 1.3 ps. These medians follow whichever modes still carry the heat, so more scattering can raise them.", "By frequency, in steps of 50 cm⁻¹ from zero, the shares of the heat are 45, 17, 7, 7, 7, 5, 2, 2, 2 and 2%, with 3% above 500. By branch, counted from the lowest at each wavevector, the first 6 carry 13, 26, 10, 2, 1 and 1%, and the other 54 together 46%.", "These are the 8 modes with the largest shares of the heat on this mesh of 350 wavevectors, each with its number of equivalent wavevectors, its frequency, speed and lifetime, and their joint share: branch 2 at q = (1/5, 0, −1/5), ×2, 25 cm⁻¹, 2.8 km/s, 18 ps, 4.3%; branch 3 at q = (0, 0, 1/5), ×2, 39 cm⁻¹, 4.8 km/s, 5.2 ps, 3.6%; branch 1 at q = (1/5, 0, 0), ×2, 19 cm⁻¹, 2.5 km/s, 18 ps, 3.5%; branch 2 at q = (0, 0, 1/5), ×2, 19 cm⁻¹, 2.6 km/s, 15 ps, 3.1%; branch 2 at q = (0, 1/7, 0), ×2, 24 cm⁻¹, 2.7 km/s, 11 ps, 3.0%; branch 2 at q = (1/5, 0, 0), ×2, 20 cm⁻¹, 2.6 km/s, 12 ps, 2.6%; branch 2 at q = (1/5, 1/7, −1/5), ×4, 32 cm⁻¹, 2.3 km/s, 7.0 ps, 2.2%; branch 1 at q = (1/5, 1/7, 0), ×4, 29 cm⁻¹, 2.2 km/s, 5.2 ps, 1.6%. The modes nearest Γ also stand for the longer waves that the mesh misses, so their shares, and those of the lowest frequencies, depend on the mesh. The four-phonon rates are sampled at random, so the lifetime and share of a mode that is scattered mostly that way can be far off.", "It would be 26% higher without four-phonon scattering, the same with one isotope of each element, and the same by relaxation times, which treat every collision as resisting the flow. Tunnelling between modes gives 59% of it, or 0.77 W/(m K), which is left out of the shares of the heat above. Our own correction for the longest sound waves, which phono3py's mesh samples poorly, gives 5% of the conductivity. In grains of 100 nm, whose walls scatter every phonon, it is 1.24 W/(m K), or 96% as much. That includes 0.77 W/(m K) of tunnelling, which was calculated again with the walls' scattering added to the modes' widths. Of the heat in those grains, tunnelling aside, half is carried below 73 cm⁻¹ and nine tenths below 373, and the lowest three branches carry 45%. With tunnelling, the conductivity within such a grain is 1.22 W/(m K) along a, 1.19 along b and 1.23 along c. Tunnelling isn't calculated again for the mean values without four-phonon scattering and with one isotope of each element, but is held at 0.77 W/(m K).", "By the fitted force constants, the lowest optical mode at Γ is 46 cm⁻¹, with 75% of its kinetic energy on Bi and 21% on O (14% on O2); and the lowest mode of the waves that double the cell, at q = (0, 0, 1/2), is 36 cm⁻¹, moving the atoms mostly along a, with 85% of its kinetic energy on Bi. Under 40 cm⁻¹ the fit can be off by tens of cm⁻¹, and can hide a weak instability. A mode can be low because its atoms are heavy, so these shares needn't show which atom is held most loosely.", "At 600 K its phonons are strongly damped. Heat then also shifts their frequencies, which is left out, and can change the value by a third or more.", "A separate calculation of its harmonic spectrum, by frozen waves, found no imaginary mode at its own wavevectors.", "The remaining notes are on the crystal's structure and ground state.", "Another structure of this formula, a measured one (COD 2102909) in space group R3c, lies 11 meV per atom below the crystal.", "Its opposed Fe moments are equal, as in an antiferromagnet, and it counts as ferrimagnetic only because no symmetry relates their sites."]}, "run_times": {"this_property": ["Drawing of randomly displaced supercells: 2 s on 4 vCPUs (AMD EPYC).", "r²SCAN+U single point, 74 runs (spin-polarised): from 13 s (60 atoms, 6 k-points) to 1.9 min (100 atoms, 2×2×2 k-mesh) on 16 vCPUs, summing to 46 min.", "PBEsol+U single point (20 atoms, 32 k-points, spin-polarised): 17 s on 4 vCPUs (Intel Xeon).", "PBEsol+U single point (20 atoms, 192 k-points, spin-polarised): 15 s on 16 vCPUs (Intel Xeon).", "PBEsol+U relaxation (20 atoms, 32 k-points, spin-polarised, 6 steps): 12 s on 16 vCPUs (Intel Xeon).", "PBEsol+U single point with band energies, 3 runs (20 atoms, 192 k-points, spin-polarised): from 9 s (bands at 38 k-points) to 38 s (bands at 79 k-points) on 16 vCPUs, summing to 67 s.", "PBEsol+U DFPT permittivity and Born charges with their ground state (20 atoms, 64 k-points, further k-points of its own for the field's response, spin-polarised): 58 s on 16 vCPUs (Intel Xeon).", "phono3py and FourPhonon, phonon Boltzmann transport with three-phonon scattering and randomly sampled four-phonon processes, after a fit of force constants to given forces (20 atoms, 350 three-phonon q-points): 7.4 min on 16 vCPUs (AMD EPYC).", "Together these used 15 vCPU-hours."]}}